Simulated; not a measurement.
{"formula": "RbTl2V3F12", "space_group": "R-3m", "property": "magnetic ground state among collinear orders", "method": {"name": "r²SCAN+U (U = 1 eV on V)", "program": "dft", "known_error": "On oxides and halides with a U in our tests, it told rightly whether a magnet has a net moment or is an antiferromagnet in 158 of 184, missed measured ordered moments by 0.3 μB on average, and gave an order to 10 of 11 that really have none. Its competing phases and elements may have used any of our builds. Put on one zero, their energies agreed within 0.13 meV per atom in nine of ten, but about one magnetic run in fifty ended in another state."}, "notes": ["The moments are spins alone, and a site's is that within a sphere whose radius is about 0.4 of its atom's shortest bond.", "The values with spin–orbit coupling rest on a further run, with no atom moved and the spins started along c. All the others leave it out.", "In our tests on five chlorides and bromides, the gap in r²SCAN with a U was up to 1.5 eV too narrow. We have tested no fluoride, whose gap may be several eV too narrow."], "caution": "Some of these results are doubtful; see the notes after them.", "values": {"magnetic_order": "ferromagnetic", "kind_of_order_is_decided_in_this_method": false, "net_moment_μB_per_formula_unit": 6.0, "magnetisation_T": 0.24, "site_moments_μB": {"V": 1.51}, "with_spin_orbit": {"sizes_of_spin_moments_μB": {"V": 1.51}, "net_spin_moment_μB_per_formula_unit": 6.0}, "without_it_on_the_same_k_points": {"sizes_of_spin_moments_μB": {"V": 1.51}, "net_spin_moment_μB_per_formula_unit": 6.0}, "list_of_orders": [{"order": "parallel spins", "energy_meV_per_magnetic_atom": 0}, {"order": "spins opposed in none of the V–V pairs at 3.75 Å, all at 6.36 Å and none at 6.50 Å", "energy_meV_per_magnetic_atom": 0.0}, {"order": "spins opposed in 2/3 of the V–V pairs at 3.75 Å, 1/3 at 6.36 Å and 2/3 at 6.50 Å", "energy_meV_per_magnetic_atom": 1.4}, {"order": "spins opposed in 2/3 of the V–V pairs at 3.75 Å, 2/3 at 6.36 Å and 2/3 at 6.50 Å", "energy_meV_per_magnetic_atom": 1.5}]}, "structure": {"cell": {"a": 7.507, "c": 17.93}, "sites": [["Rb", "3a", 0, 0, 0], ["Tl", "6c", 0, 0, 0.3733], ["V", "9d", 0.5, 0, 0.5], ["F", "18h", 0.1243, 0.8757, 0.1483], ["F", "18h", 0.1371, 0.8629, 0.7303]], "relaxed_in": "r²SCAN+U (U = 1 eV on V)", "starting_structure": "a calculated one from the Alexandria database"}, "ground_state": {"method": "r²SCAN+U", "program": "dft", "energy_above_hull_meV_per_atom": 8}, "notes_on_the_results": {"notes": ["By their coarse meshes of k-points, the list's energies can be several meV off.", "The magnetic order is undecided, since the lowest states are too close to rank with confidence. One of them has opposed spins and no net moment, and the values are for another. The pairs that F bridges at over 140° are V–F–V at 3.75 Å (143°).", "This is the lowest state found from seven collinear starts. The list's distances and energies, per V, are from rougher runs with fewer k-points, on the structure relaxed from parallel spins. With the full k-points, and relaxed only where that promised a gain, the best other state lies within 0.1 meV per V of it. In the rougher runs, an opposed order at +1.6 meV per V has a gap in r²SCAN+U that is 0.30 eV wider than parallel spins'. The list leaves out further states, from +1.6 up.", "The electrons with a U may settle in several states, and this is the lowest that a search found in this cell."]}}